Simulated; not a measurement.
{"formula": "LiBiP2Se6", "space_group": "R-3", "property": "Bader charges", "method": {"name": "r²SCAN+rVV10, with Bader's analysis of the density", "program": "our DFT code", "known_error": "In our tests on over 100 crystals, our DFT code's and VASP's mean charges of an element differed by 0.01 e in the median, and by about 0.3 e at most, in perchlorates, where our DFT code's match a calculation with all the electrons."}, "notes": ["A Bader charge is not an oxidation state: in a salt it's usually smaller, and in an alloy it also counts how the atoms share the space.", "Our own script averages the atoms' charges, and gives any maximum of the density on a bond between two like atoms of a non-metal or metalloid to those atoms.", "The values leave out spin–orbit coupling.", "The remaining notes are on the crystal's structure and ground state.", "Without spin–orbit coupling, the gap in r²SCAN+rVV10 of a compound of Pb, Bi or Po can be far wider than the real one, as it is in PbTe and Bi₂Te₃.", "With spin–orbit coupling a gap in r²SCAN+rVV10 is usually too narrow, so it needn't be nearer the real one than the gap without."], "values": {"mean_charges_e": {"Li": 0.89, "Bi": 1.14, "P": 0.42, "Se": -0.48}, "mean_basin_volumes_Å3": {"Li": 3.8, "Bi": 24.1, "P": 15.0, "Se": 32.6}}, "structure": {"cell": {"a": 6.599, "c": 40.314}, "sites": [["Li", "6c", 0, 0, 0.0852], ["Bi", "6c", 0, 0, 0.415], ["P", "6c", 0, 0, 0.2226], ["P", "6c", 0, 0, 0.2783], ["Se", "18f", -0.0016, 0.3676, 0.3729], ["Se", "18f", 0.0097, 0.6542, 0.4603]], "relaxed_in": "r²SCAN+rVV10", "starting_structure": "a guess, made by putting other elements into another crystal's structure, and relaxing or resizing it with learned potentials"}, "ground_state": {"method": "r²SCAN+rVV10", "program": "our DFT code", "energy_above_hull_meV_per_atom": 0, "magnetic_order": "none"}, "run_times": {"this_property": ["Our DFT code, r²SCAN+rVV10 single point with Bader charges (20 atoms, 98 k-points): 27 s on 16 vCPUs (Intel Xeon)."]}}